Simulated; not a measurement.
{"formula": "CuH2P2O7", "space_group": "C2/c", "property": "effective masses", "method": {"name": "r²SCAN+rVV10 without spin–orbit coupling or phonons, as the bare bands' conductivity masses, averaged over each edge's carriers at 300 K", "program": "The DFT code and BoltzTraP2 26.3.1"}, "notes": ["A carrier's mass is the harmonic mean over directions.", "The distance to the next band is the least at one k-point, among the states within 0.1 eV of the edge.", "The moments are held in their order, which a real crystal may have lost at 300 K. Another order, even of nearly the same energy, can halve or double a heavy mass.", "Values are capped at 50 mₑ. A heavier mass is only rough, and the interpolation's noise can make it far too light.", "Coordinates of k are in the reciprocal axes of the conventional cell.", "The remaining notes are on the crystal's structure and ground state.", "Without a U, the gap in r²SCAN+rVV10 of a compound with moments on an open d shell can be several times too narrow.", "r²SCAN+rVV10 can choose the wrong magnetic order, or give one to a crystal that really has none."], "caution": "Some of these results are doubtful; see the notes after them.", "values": {"electron_mass_mₑ": "over 50", "electron_masses_by_direction_mₑ": {"along a": 43, "normal to the ab plane": "over 50", "along b": "over 50"}, "electron_density_of_states_mass_mₑ": 22, "effective_density_of_conduction_states_at_300_K_per_cm3": 2.6e+21, "conduction_bottom_at": "zone-boundary point k = (0.5, 0.5, −0.5)", "distance_to_the_next_conduction_band_of_its_spin_eV": 3.06, "hole_mass_mₑ": 11, "hole_masses_by_direction_mₑ": {"at 5° from a": 6.4, "along b": 14, "at 5° from the normal to the ab plane": 19}, "hole_density_of_states_mass_mₑ": 10, "effective_density_of_valence_states_at_300_K_per_cm3": 8.1e+20, "valence_top_at": "zone-boundary point k = (0.5, 0.5, 0)", "distance_to_the_next_valence_band_of_its_spin_eV": 0.03}, "structure": {"cell": {"a": 13.135, "b": 4.72, "c": 8.449, "beta": 108.03}, "sites": [["Cu", "4a", 0, 0, 0], ["H", "8f", 0.2322, 0.1112, 0.1465], ["P", "8f", 0.1108, 0.3858, 0.308], ["O", "4e", 0, 0.5635, 0.25], ["O", "8f", 0.1142, 0.2053, 0.1608], ["O", "8f", 0.1125, 0.2213, 0.4615], ["O", "8f", 0.1907, 0.368, 0.8442]], "relaxed_in": "r²SCAN+rVV10", "starting_structure": "a calculated one from the Open Quantum Materials Database"}, "ground_state": {"method": "r²SCAN+rVV10", "program": "dft", "energy_above_hull_meV_per_atom": 14, "magnetic_order": "antiferromagnetic"}, "notes_on_the_results": {"notes": ["Electrons, whose edge lies at the zone-boundary point k = (0.5, 0.5, −0.5): 42.7 mₑ along a, 61 normal to the ab plane and 110 along b, with a harmonic mean of 61. Their density-of-states mass, with all bands and valleys, is 22.1 mₑ. At the edge's own wavevector, the next band of its spin lies 5.20 eV higher. Among the states within 0.1 eV of the edge, that vertical distance falls to about 3.06 eV.", "The gap of these bands, 2.11 eV, is well under HSE06's, 4.54, but HSE06 can overstate the gaps of such compounds, so either may be the nearer."], "on_the_method": {"known_error": "We have no test on magnets or on bands as narrow as its electrons' and holes', whose masses depend strongly on the functional, and whose real carriers often hop as small polarons."}}, "run_times": {"this_property": ["r²SCAN+rVV10 single point with band energies, 4 runs (24 atoms, 192 k-points, spin-polarised): from 49 s (bands at 304 k-points) to 2.0 min (bands at 320 k-points) on 16 vCPUs (Intel Xeon), summing to 5.2 min.", "BoltzTraP2, band interpolation and Boltzmann transport (24 atoms, 10 bands, 386 irreducible k-points): 6 s on 4 vCPUs (AMD EPYC).", "Together these used 84 vCPU-minutes."]}}